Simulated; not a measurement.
{"formula": "LaFe12", "space_group": "I4/mmm", "property": "Bader charges", "method": {"name": "r²SCAN, with Bader's analysis of the density", "program": "our DFT code", "known_error": "In our tests on over 100 crystals, our DFT code's and VASP's mean charges of an element differed by 0.01 e in the median, and by about 0.3 e at most, in perchlorates, where our DFT code's match a calculation with all the electrons."}, "notes": ["Sites are numbered by element in the order of the structure's list, and are given only where an element's atoms differ by 0.05 e or more.", "A Bader charge is not an oxidation state: in a salt it's usually smaller, and in an alloy it also counts how the atoms share the space.", "Our own script averages the atoms' charges, and gives any maximum of the density on a bond between two like atoms of a non-metal or metalloid to those atoms.", "Electrons between the atoms, as in an electride, count as an atom's unless the density has a maximum there.", "The remaining notes are on the crystal's structure and ground state.", "r²SCAN puts the magnetic metals Cr, Fe and Co too low in energy beside many of their compounds, so one that has been made can seem unstable, most of all where that element is among its competing phases.", "r²SCAN can give a metal moments that are too large, or that the real one lacks, and can choose the wrong order."], "structure": {"cell": {"a": 8.645, "c": 4.757}, "sites": [["La", "2a", 0, 0, 0], ["Fe", "8f", 0.25, 0.25, 0.25], ["Fe", "8i", 0.3598, 0, 0], ["Fe", "8j", 0.2619, 0.5, 0]], "relaxed_in": "r²SCAN", "starting_structure": "a guess, made by putting other elements into another crystal's structure, and relaxing or resizing it with learned potentials"}, "values": {"mean_charges_e": {"La": 1.38, "Fe": -0.12}, "charges_of_unlike_sites_e": {"Fe1": -0.25, "Fe2": 0.08, "Fe3": -0.18}, "mean_basin_volumes_Å3": {"La": 19.8, "Fe": 13.2}}, "ground_state": {"method": "r²SCAN", "program": "our DFT code", "energy_above_hull_meV_per_atom": 84, "magnetic_order": "ferromagnetic"}, "run_times": {"this_property": ["Our DFT code, r²SCAN single point with Bader charges (13 atoms, 648 k-points, spin-polarised): 82 s on 16 vCPUs (Intel Xeon)."]}}